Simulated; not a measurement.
{"formula": "LaNiZn2", "space_group": "R3m", "property": "orbital make-up of the electronic states", "method": {"name": "r²SCAN, with Löwdin's projections of the states", "program": "our DFT code", "known_error": "In our tests on 61 crystals, our DFT code and VASP agreed within 0.05 eV on a centre and 1 point on a share nine times in ten, but another choice of orbitals often changes a share by 10 to 60% of itself, and typically moves a centre by 0.1 eV, or by 0.3 for an early metal's d and 0.7 for a metal's p."}, "notes": ["Our DFT code projects the states on free atoms' orbitals, made orthogonal by Löwdin's method, and our own script averages over energy, so counts and shares are approximate.", "A shell's centre is the mean energy of the middle 80% of its filled states, over all its element's atoms, and its marks are the means around their 10% and 90% points. Its count includes its share of the bonds, so a formally empty shell has one too.", "In our tests against measurement (in arXiv:1505.05245 and arXiv:2007.11150), r²SCAN put the d states of Zn and Cd 1.6 to 3.2 eV too high.", "Energies are from the Fermi level, and states are counted down to −12 eV, or −17 for La 5d and Zn 3d. A shell may have gaps between its marks, so its centre is a mean and needn't be a level. Weight in a distant band can pull a mark far out, and the centre too.", "Densities of states are of both spins, and are converged to about 5%, except beside narrow peaks and in dips. Those at the Fermi level are averaged over about 0.1 eV, so beside a steep edge they take in its tail.", "The rest of the states lies in shells that aren't named, such as most elements' outer s, or in no orbital, as between the atoms. Most metals' empty p shells aren't projected on, so their neighbours' counts and shares take in part of that weight.", "The d shell of La is wide enough to take in part of the neighbours' states, so its weight in the filled states and at the Fermi level can be too high.", "The f shell of La is empty in the free atom, so its count is mixed in from other states, and its weight in the filled states and at the Fermi level depends much on the projection."], "values": {"filled_shells": {"La 5d": {"electrons_per_atom": 2.6, "centre_eV": -2.03, "lower_mark_eV": -5.7, "upper_mark_eV": -0.2}, "La 4f": {"electrons_per_atom": 0.2, "centre_eV": -1.47, "lower_mark_eV": -4.5, "upper_mark_eV": -0.2}, "Ni 3d": {"electrons_per_atom": 9.0, "centre_eV": -1.76, "lower_mark_eV": -2.7, "upper_mark_eV": -1.0}, "Zn 3d": {"electrons_per_atom": 9.9, "centre_eV": -7.38, "lower_mark_eV": -7.8, "upper_mark_eV": -6.9}}, "states_at_the_fermi_level_per_eV_per_atom": 0.73, "mean_states_per_eV_per_atom_in_ranges_from_the_fermi_level": {"−1.5 to 0 eV": 0.8, "−0.3 to 0 eV": 0.78, "0 to 0.3 eV": 0.42, "0 to 1.5 eV": 0.67}, "shares_at_the_fermi_level_percent": {"La 5d": 46, "Ni 3d": 18, "La 4f": 4, "Zn 3d": 1, "the rest": 31}, "states_at_the_fermi_level_per_eV_per_atom_of_its_element": {"La 5d": 1.35, "La 4f": 0.12, "Ni 3d": 0.52, "Zn 3d": 0.012}}, "structure": {"cell": {"a": 4.279, "c": 14.818}, "sites": [["La", "3a", 0, 0, 0], ["Ni", "3a", 0, 0, 0.1852], ["Zn", "3a", 0, 0, 0.5185], ["Zn", "3a", 0, 0, 0.7998]], "relaxed_in": "r²SCAN", "starting_structure": "a calculated one from the Alexandria database"}, "ground_state": {"method": "r²SCAN", "program": "our DFT code", "energy_above_hull_meV_per_atom": 72, "magnetic_order": "none"}, "notes_on_the_results": {"notes": ["Within 1.5 eV of the Fermi level the density of states, per eV and atom and averaged over about 0.1 eV, is highest (2.06) at the lower end of that range. Within 1.5 eV of the Fermi level it is lowest (0.25) at +0.25 eV.", "The remaining notes are on the crystal's structure and ground state.", "The crystal lies 72 meV per atom above another structure of this formula, one built by analogy with a form of LaMg₂Ni, in space group Cmcm."]}, "run_times": {"this_property": ["Our DFT code, r²SCAN single point with density of states (4 atoms, 10×10×10 k-mesh, 18×18×18 k-mesh for the density of states): 2.0 min on 4 vCPUs (Intel Xeon)."]}}